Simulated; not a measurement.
{"formula": "LiNiPO4", "space_group": "Pnma", "property": "the electronic and static permittivities, Born charges and optical vibrations at Γ", "method": {"name": "the dielectric response, starting from the crystal as relaxed in r²SCAN+D3", "program": "our DFT code", "run_in": "r²SCAN+D3, with HSE06's ε∞", "as_run": ["Our DFT code calculated the vibrations at Γ and the Born charges in r²SCAN+D3, from the forces and the Berry phases with atoms moved, for the relaxed crystal, in its magnetic order. Perturbation theory here doesn't take that functional with spin, so the electronic permittivity is HSE06's, on the same structure. In our tests HSE06's electronic permittivity was 5% below the measured one in MnO, and 7 to 25% below PBEsol+U's in four oxides."], "by_quantity": ["birefringence: HSE06, on the structure from r²SCAN+D3, of the electrons alone, at long wavelengths; in size", "electronic permittivity: HSE06, on the structure from r²SCAN+D3", "refractive index: HSE06, on the structure from r²SCAN+D3, of the electrons alone, at long wavelengths"], "in_general": "Perturbation theory gives the electronic permittivity and, except in most magnets, the Born charges. Where it can't take the ground state's functional, another stands in. Harmonic vibrations give the ions' part. Against measurements, r²SCAN's electronic permittivity was typically 5% off (HSE06's 2%), at worst 31% high or 66% low, and the top frequency 3%. Across 120 crystals, r²SCAN's static permittivity was typically 4% off below 20, and 21% above. Our DFT code gives the electrons' response and force constants. A repeat uses VASP. Our own scripts take slopes where runs give only forces or Berry phases, impose symmetry and sum rules, find the modes, and apply Gonze and Lee's formulas."}, "notes": ["Our DFT code calculated the vibrations at Γ and the Born charges in r²SCAN+D3, from the forces and the Berry phases with atoms moved, for the relaxed crystal, in its magnetic order. Perturbation theory here doesn't take that functional with spin, so the electronic permittivity is HSE06's, on the same structure. In our tests HSE06's electronic permittivity was 5% below the measured one in MnO, and 7 to 25% below PBEsol+U's in four oxides."], "values": {"electronic_permittivity": "3.0 (in HSE06, on the structure from r²SCAN+D3)", "static_permittivity": 7.0, "refractive_index": "1.731 (in HSE06, on the structure from r²SCAN+D3)", "birefringence": "0.023 (in HSE06, on the structure from r²SCAN+D3)", "lowest_optical_vibration_at_Γ_in_cm⁻¹": "117 (in r²SCAN+D3)", "highest_vibration_at_Γ_without_the_longitudinal_shift_in_cm⁻¹": "1139 (in r²SCAN+D3)", "highest_vibration_at_Γ_with_the_longitudinal_shift_in_cm⁻¹": 1185}, "structure": {"cell": {"a": 9.959, "b": 5.814, "c": 4.652}, "sites": [["Li", "4a", 0, 0, 0], ["Ni", "4c", 0.2258, 0.25, 0.4839], ["P", "4c", 0.4067, 0.25, 0.9174], ["O", "4c", 0.0505, 0.25, 0.7046], ["O", "4c", 0.4027, 0.25, 0.2441], ["O", "8d", 0.1655, 0.5404, 0.2754]], "relaxed_in": "r²SCAN+D3", "starting_structure": "a measured one from the Crystallography Open Database"}, "notes_on_the_results": {"notes": ["Electronic permittivity ε∞, with the ions held: 3.03 along a, 2.95 along b and 3.00 along c, with a mean of 3.00. Well below the gap and above the vibrations, the mean gives a refractive index of 1.731, and the birefringence is 0.023.", "Born charges in e, as means over directions: Li +1.11 (principal values +0.84, +1.17 and +1.33), Ni +2.16, P +3.49, O1 −1.70 (principal values −2.55, −1.33 and −1.21), O2 −1.66 (principal values −2.51, −1.34 and −1.14), O3 −1.70 (principal values −2.28, −1.70 and −1.11).", "Static permittivity, with the ions free and the cell held: 7.27 along a, 6.85 along b and 6.78 along c, with a mean of 6.97. Of the 3.97 that the ions add to the mean, 0.78 comes from the vibration at 280 cm⁻¹ (kinetic energy 52% Li, 19% O, 18% Ni and 11% P), 0.59 from that at 236 cm⁻¹ (48% Li, 23% O and 19% Ni) and 0.51 from that at 377 cm⁻¹ (52% Li, 36% O and 11% Ni). The polar vibrations' mean frequency, weighted by what each adds and taken over inverse squares, is 338 cm⁻¹. That leaves out those under 229 cm⁻¹, which together add only 0.09.", "Optical vibrations at Γ, without the longitudinal shift, run from 117 to 1139 cm⁻¹, and number 81. The lowest one's kinetic energy is 54% Ni, 34% O and 12% P, and the highest one's 56% O and 42% P. With the field that a long polar wave brings, the highest frequency in any direction is 1185 cm⁻¹.", "For comparison, the crystal was relaxed again and calculated wholly in PBEsol, with a U of 6.2 eV on Ni, without dispersion forces. Its volume there is 2.1% larger. That gives a mean electronic permittivity of 3.25 and a static one of 7.66, with the lowest vibration at 110 cm⁻¹."]}, "run_times": {"this_calculation": ["Our DFT code, r²SCAN+D3 finite-difference Γ-point phonons with their ground state (28 atoms, 36 k-points, spin-polarised): 20 min on 16 vCPUs (AMD EPYC).", "Our DFT code, r²SCAN+D3 single point with Berry-phase polarisation, 26 runs (28 atoms, 60 k-points, spin-polarised): 51 s to 2.2 min each on 16 vCPUs, summing to 36 min.", "Our DFT code, HSE06 single point (28 atoms, 12 k-points, spin-polarised): 38 s on 16 vCPUs (Intel Xeon).", "Our DFT code, HSE06 DFPT permittivity and Born charges with their ground state (28 atoms, 12 k-points, spin-polarised): 13 min on 16 vCPUs (Intel Xeon).", "Our DFT code, PBEsol+U single point (28 atoms, 36 k-points, spin-polarised): 20 s on 4 vCPUs (AMD EPYC).", "Our DFT code, PBEsol+U single point (28 atoms, 144 k-points, spin-polarised): 39 s on 16 vCPUs (Intel Xeon).", "Our DFT code, PBEsol+U relaxation (28 atoms, 36 k-points, spin-polarised, 7 steps): 16 s on 16 vCPUs (Intel Xeon).", "Our DFT code, PBEsol+U single point with band energies, 2 runs (28 atoms, 144 k-points, spin-polarised): 27 s (bands at 72 k-points) and 76 s (bands at 25 k-points) on 16 vCPUs (AMD EPYC).", "Our DFT code, PBEsol+U DFPT Γ-point phonons, permittivity and Born charges with their ground state (28 atoms, 36 k-points, spin-polarised): 37 min on 16 vCPUs (Intel Xeon).", "Together these used 29 vCPU-hours."]}}